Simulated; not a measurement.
{"formula": "CaMgSiO4", "space_group": "Pnma", "property": "the elastic constants, and the bulk, shear and Young's moduli", "method": {"name": "small strains, starting from the crystal as relaxed in AM05", "program": "VASP 6.6.1", "run_in": "AM05", "as_run": ["VASP strained the relaxed crystal, in AM05."], "in_general": "The cell is strained slightly along each independent direction, its atoms are relaxed, and the elastic constants are read from the stresses, in the ground state's own method and magnetic order. The moduli are Hill's means for a dense polycrystal at 0 K. They say how a perfect crystal gives at first, and nothing of when it yields or breaks. Our DFT code, VASP or ABINIT gives the forces and stresses, and our own scripts fit the constants to them. Outside our DFT code they also relax the atoms, and they correct VASP's stress for its cutoff."}, "notes": ["VASP strained the relaxed crystal, in AM05."], "values": {"bulk_modulus_in_GPa": 103, "shear_modulus_in_GPa": 56, "Young's_modulus_in_GPa": 141}, "structure": {"cell": {"a": 11.124, "b": 6.368, "c": 4.83}, "sites": [["Ca", "4c", 0.2235, 0.25, 0.4806], ["Mg", "4a", 0, 0, 0], ["Si", "4c", 0.4188, 0.25, 0.9116], ["O", "4c", 0.0517, 0.25, 0.7466], ["O", "4c", 0.422, 0.25, 0.2485], ["O", "8d", 0.1477, 0.5439, 0.2724]], "relaxed_in": "AM05", "starting_structure": "a measured one from the Crystallography Open Database"}, "notes_on_the_results": {"notes": ["Elastic constants in GPa (atoms relaxed under strains of about 1%, x along a and y in the plane of a and b): C₁₁ = 148, C₁₂ = 72.3, C₁₃ = 57.0, C₂₂ = 177, C₂₃ = 67.1, C₃₃ = 217, C₄₄ = 59.1, C₅₅ = 58.7, C₆₆ = 49.2.", "A polycrystal, by Hill's mean: bulk modulus 103 GPa, shear modulus 55.6 GPa, Young's modulus 141 GPa, Poisson's ratio 0.27."]}, "run_times": {"this_calculation": ["The learned potential PET-OMat, finite-difference Hessian to precondition DFT's relaxation, 7 runs (28 atoms): 9 to 10 s each on 4 vCPUs (Intel Xeon), summing to 69 s.", "VASP, AM05 relaxation in a fixed cell for the elastic constants, 7 runs (28 atoms, 60 k-points): from 2.2 min (2 steps) to 5.3 min (3 steps) on 32 vCPUs, summing to 25 min.", "Together these used 13 vCPU-hours."]}}